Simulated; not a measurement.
{"formula": "Ba2(O2)F2", "space_group": "C2/m", "property": "elastic stiffness", "method": {"name": "r²SCAN, from the stresses under strains of about 1% with the atoms relaxed, at 0 K", "program": "dft", "known_error": "In our tests of r²SCAN on semiconductors and insulators without moments, the bulk modulus was typically 6% from the measured one (167 crystals), and the shear modulus 4%, mostly too high (57)."}, "notes": ["The constants are the independent ones, in Voigt's notation, with x along a and y in the plane of a and b.", "The remaining notes are on the crystal's structure and ground state.", "The gap in r²SCAN is typically 20 to 30% too narrow, by our tests."], "caution": "The crystal's structure or ground state is in some doubt; see the notes after the results.", "structure": {"cell": {"a": 6.903, "b": 4.712, "c": 6.966, "beta": 93.76}, "sites": [["Ba", "4i", 0.1976, 0, 0.7599], ["O", "4g", 0, 0.342, 0], ["F", "4i", 0.1824, 0, 0.3742]], "relaxed_in": "r²SCAN", "starting_structure": "a calculated one from the Open Quantum Materials Database"}, "values": {"bulk_modulus_GPa": null, "shear_modulus_GPa": null, "young_modulus_GPa": null, "poisson_ratio": null, "elastically_stable": false, "elastic_constants_GPa": {"C11": 83.1, "C12": 50.1, "C13": 43.7, "C22": 91.5, "C23": 57.6, "C33": 101, "C44": 20.0, "C55": 25.2, "C66": 10.0, "C15": 5.7, "C25": -2.8, "C35": 5.6, "C46": 16.3}, "density_g_per_cm3": 5.06}, "ground_state": {"method": "r²SCAN", "program": "dft", "energy_above_hull_meV_per_atom": 43, "magnetic_order": "none"}, "notes_on_the_results": {"notes": ["The crystal is mechanically unstable, and has no moduli: a strain in the proportions ε₄ = −0.7, ε₆ = 1 lowers its energy.", "The remaining notes are on the crystal's structure and ground state.", "Another structure of this formula, one from OQMD in space group C2/m too but with its atoms arranged differently, lies 25 meV per atom below the crystal."]}, "run_times": {"this_property": ["r²SCAN relaxation in a fixed cell for the elastic constants, 5 runs (6 atoms, 144 k-points): from 13 s (3 steps) to 15 s (4 steps) on 4 vCPUs (AMD EPYC), summing to 69 s.", "r²SCAN relaxation in a fixed cell for the elastic constants, 4 runs (6 atoms, 144 k-points): from 11 s (5 steps) to 13 s (6 steps) on 16 vCPUs (AMD EPYC), summing to 46 s.", "Together these used 17 vCPU-minutes."]}}